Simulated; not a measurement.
{"formula": "Ba2Ag4Ga3Sn", "space_group": "P-4m2", "property": "optical response and colour of a metal", "method": {"name": "r²SCAN", "program": "dft", "known_error": "In our tests on 21 metals, its reflectance near 633 nm missed the measured one by 4 percentage points in the median, but by 19 to 28 in copper, TiN and AuAl₂, and in an earlier test by 38 in VN."}, "notes": ["The spectrum is that of independent particles, without local fields or spin–orbit coupling. The free electrons' damping isn't calculated, but taken as 0.1 eV. The transitions between bands are smeared by 0.1 eV, and their lifetimes, which would smooth peaks and dips, are left out.", "A reflectance is a flat surface's at normal incidence, and the colour is that of its mirror reflection in daylight. They and ε are means over polarisations. The film is free-standing and has that mean ε, and the sunlight is AM1.5G. The sphere is far smaller than the wavelength, and a value for a range is a mean over photon energy.", "r²SCAN puts the filled d bands of Ag too high, so any transitions from them begin too low, in a true metal by some tenths of an eV.", "The lowest plasmon is taken as the first energy at which ε₁ rises through zero with an ε₂ under 2, or under 5 if that zero is sharp. The strongest peak of energy loss can lie far higher. Over 8 eV ε₁ often grazes zero, so the plasmon can be many eV wide, and another zero could have counted. Its energy hasn't been tested against measurement."], "structure": {"cell": {"a": 4.715, "c": 10.927}, "sites": [["Ba", "2g", 0, 0.5, 0.2459], ["Ag", "1a", 0, 0, 0], ["Ag", "1b", 0.5, 0.5, 0], ["Ag", "2g", 0, 0.5, 0.6412], ["Ga", "1c", 0.5, 0.5, 0.5], ["Ga", "2g", 0, 0.5, 0.8873], ["Sn", "1d", 0, 0, 0.5]], "relaxed_in": "r²SCAN", "starting_structure": "a calculated one from the Alexandria database"}, "values": {"unscreened_plasma_energy_of_free_electrons_eV": 4.05, "least_unscreened_plasma_energy_over_polarisations_eV": 1.9, "polarisation_of_plasmon_and_onset": "across c", "lowest_plasmon_eV": 10.49, "interband_onset_eV": null, "reflectance_percent": {"450 nm": 56, "550 nm": 66, "633 nm": 66, "650 nm": 66}, "permittivity_at_633_nm": {"ε1": -11, "ε2": 16}, "interband_ε2": {"0.5 eV": 77, "0.75 eV": 47, "1 eV": 31, "1.25 eV": 28, "1.5 eV": 26, "2 eV": 15, "3 eV": 5.7, "5 eV": 5.2}, "plasmonic_quality_−ε1/ε2_at_633_nm": 0.67, "colour_CIELAB": {"L*": 85, "a*": -4, "b*": 9, "C*": 10}, "sunlight_absorbed_by_an_opaque_piece_percent": 34, "daylight_through_a_10_nm_film_percent": 31, "width_of_hyperbolic_range_eV": 0.0, "absorption_of_a_small_sphere_in_water_um2_per_um3": {"400 to 700 nm": 28, "700 to 1350 nm": 4.9}, "mean_interband_ε2_from_800_to_2500_nm": 39}, "ground_state": {"method": "r²SCAN", "program": "dft", "energy_above_hull_meV_per_atom": 72, "magnetic_order": "none"}, "notes_on_the_results": {"notes": ["The free electrons' plasma energy is 4.05 eV (4.8 across c and 1.9 along c). The plasmon is given for light polarised across c, where the crystal conducts best. With the transitions between bands, the lowest plasmon lies at 10.49 eV, where that polarisation's ε₁ rises through zero and ε₂, with the free electrons' part, is 1.0.", "For light polarised across c, the ε₂ of the transitions between bands is already over 1 at 0.3 eV, the lowest energy that is looked at, so no onset is given. A clear window, in which it stays under 1 just above the plasmon, is looked for only where the plasmon lies under 5 eV.", "The absorption of a small sphere of it in water has no strong, clear peak between 0.5 and 5 eV, but rises to 80 μm² per μm³ by 5 eV. The sphere's plasmon needs ε₁ near −3.5 and a small ε₂.", "From 2.99 eV to 3.94 eV, ε₁ is negative for one polarisation and positive for another, and that is the widest of several such stretches. But to count as hyperbolic it has to be larger in size than ε₂ in both, and no such range is 0.05 eV wide. Within that stretch it comes nearest at 3.32 eV, where ε is −2.6 + 6.4i across c and 2.4 + 5.8i along c."]}, "run_times": {"this_property": ["r²SCAN single point with independent-particle optics (10 atoms, 256 k-points, 128-point k-mesh for the optics, 156 bands, k·p interpolation between the k-points): 2.0 min on 4 vCPUs (AMD EPYC)."]}}